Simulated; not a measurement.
{"formula": "Li2MnIrO6", "space_group": "C2", "property": "band gap", "method": {"name": "HSE06, without phonons or spin–orbit coupling", "program": "dft", "known_error": "In our tests on 44 magnetic insulators of 3d metals, HSE06 missed the measured gap, mostly an edge of absorption, by 0.7 eV on average, and was usually too wide."}, "notes": ["Whether the gap is direct is judged in the zone of the magnetic cell, which is twice as large as the crystal's primitive cell and folds its bands.", "Spin–orbit coupling, which is left out, may change this gap.", "An atomic sphere holds only a third to three quarters of a 4d or 5d ion's spin.", "The remaining notes are on the crystal's structure and ground state.", "The magnetic orders were compared without spin–orbit coupling, which is strong on Ir, and can change which is lowest.", "r²SCAN+U can choose the wrong magnetic order, or give one to a crystal that really has none."], "caution": "Some of these results are doubtful; see the notes after them.", "structure": {"cell": {"a": 5.124, "b": 8.545, "c": 5.159, "beta": 112.05}, "sites": [["Li", "2a", 0, 0, 0], ["Li", "2a", 0, 0.3665, 0], ["Mn", "2b", 0, 0.5397, 0.5], ["Ir", "2b", 0, 0.1992, 0.5], ["O", "4c", 0.2028, 0.3743, 0.7294], ["O", "4c", 0.2235, 0.1824, 0.2737], ["O", "4c", 0.2301, 0.5487, 0.2829]], "relaxed_in": "r²SCAN+U (U = 1.7 eV on Mn)", "starting_structure": "a calculated one from the Open Quantum Materials Database"}, "values": {"band_gap_eV": 1.83, "gap_type": "indirect", "least_direct_gap_eV": 1.96, "band_gap_with_spin_orbit_eV": null, "sizes_of_the_largest_moments_within_atomic_spheres_μB": {"Mn": 2.63, "Ir": 1.16, "O": 0.23}}, "ground_state": {"method": "r²SCAN+U", "program": "dft", "energy_above_hull_meV_per_atom": 82, "band_gap_eV": 0.66, "band_gap_with_spin_orbit_eV": 0.54, "magnetic_order": "antiferromagnetic"}, "notes_on_the_results": {"notes": ["HSE06 can hold up moments and open a false gap in a compound of a 4d or 5d metal that is really a metal, as many ruthenates and molybdates are.", "HSE06 with spin–orbit coupling isn't set up here for magnets. The change that the coupling makes in r²SCAN+U would leave a gap of 1.71 eV, but what it does to this partly filled shell there needn't hold in HSE06.", "The remaining notes are on the crystal's structure and ground state.", "Another structure of this formula, one from OQMD in space group C2 too but with its atoms arranged differently, lies 6 meV per atom below the crystal."]}, "run_times": {"this_property": ["HSE06 single point with band energies (20 atoms, 32 k-points, bands at 5 k-points, spin-polarised): 60 s on 16 vCPUs (Intel Xeon)."]}}